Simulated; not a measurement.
{"formula": "SbPS", "space_group": "P1", "property": "effective masses", "method": {"name": "r²SCAN+rVV10 without spin–orbit coupling or phonons, as the bare bands' conductivity masses, averaged over each edge's carriers at 300 K", "program": "The DFT code and BoltzTraP2 26.3.1", "known_error": "In our tests against HSE06 with spin–orbit coupling, r²SCAN's mean masses were 8% off for the electrons of 12 semiconductors and 13% off for the holes of nine, which were mostly too light."}, "notes": ["A carrier's mass is the harmonic mean over directions.", "The distance to the next band is the least at one k-point, among the states within 0.1 eV of the edge.", "Spin–orbit coupling on its heavy atoms can change the masses markedly.", "Coordinates of k are in the reciprocal axes of the conventional cell.", "The remaining notes are on the crystal's structure and ground state.", "Without spin–orbit coupling, a narrow gap in r²SCAN+rVV10 of a compound of Sb, Te, Hg or Tl can be too wide as well as too narrow.", "With spin–orbit coupling a gap in r²SCAN+rVV10 is usually too narrow, so it needn't be nearer the real one than the gap without."], "structure": {"cell": {"a": 4.489, "b": 5.97, "c": 6.782, "alpha": 107.88, "beta": 91.25, "gamma": 112.28}, "sites": [["Sb", "1a", 0, 0, 0], ["Sb", "1a", 0.4163, 0.5598, 0.733], ["P", "1a", 0.0451, 0.5843, 0.0148], ["P", "1a", 0.4381, 0.703, 0.2799], ["S", "1a", 0.1951, 0.7753, 0.542], ["S", "1a", 0.7427, 0.0888, 0.3142]], "relaxed_in": "r²SCAN+rVV10", "starting_structure": "a calculated one from the Alexandria database"}, "values": {"electron_mass_mₑ": 0.38, "electron_masses_by_direction_mₑ": {"at 9° from b": 0.19, "at 29° from [10−1]": 0.63, "at 14° from [111]": 1.2}, "electron_mass_within_layers_mₑ": 0.5, "electron_density_of_states_mass_mₑ": 0.81, "effective_density_of_conduction_states_at_300_K_per_cm3": 1.8e+19, "conduction_bottom_at": "near k = (0.02, −0.48, 0.17)", "distance_to_the_next_conduction_band_eV": 0.29, "hole_mass_mₑ": 0.47, "hole_masses_by_direction_mₑ": {"at 25° from [1−11]": 0.32, "at 11° from [10−1]": 0.5, "at 13° from the normal to the ac plane": 0.8}, "hole_mass_within_layers_mₑ": 0.39, "hole_density_of_states_mass_mₑ": 0.74, "effective_density_of_valence_states_at_300_K_per_cm3": 1.6e+19, "valence_top_at": "near k = (0.49, −0.3, 0)", "distance_to_the_next_valence_band_eV": 0.37}, "ground_state": {"method": "r²SCAN+rVV10", "program": "dft", "energy_above_hull_meV_per_atom": 116, "magnetic_order": "none"}, "run_times": {"this_property": ["r²SCAN+rVV10 single point with band energies, 5 runs (6 atoms, 60 k-points): from 7 s (bands at 237 k-points) to 10 s (bands at 320 k-points) on 16 vCPUs (AMD EPYC), summing to 41 s.", "r²SCAN+rVV10 single point with band energies (6 atoms, 60 k-points, bands at 2 k-points): 8 s on 4 vCPUs (AMD EPYC).", "BoltzTraP2, band interpolation and Boltzmann transport (6 atoms, 4 bands, 646 irreducible k-points): 12 s on 4 vCPUs (AMD EPYC).", "Together these used 12 vCPU-minutes."]}}